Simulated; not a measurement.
{"material": "amorphous SiO₂/largely crystalline HfO₂ with an oxide layer of 75% Be and 25% Th", "family": "dipole layers between amorphous silica and largely crystalline hafnia", "design": {"dopant": "Be", "codopant": "Th", "share": 25}, "added_cations_1e14_per_cm2": {"Be": 5.44, "Th": 1.81}, "method": "Learned potentials made this structure. NEP89 quenched the two films, and PET-MAD relaxed them, and then, with every mass set to 25 u, melted the middle of the stack at 5000 K, held it at 3200 K for 4.5 ps, cooled it to 1400 K in 9 ps and then to 100 K, and relaxed it. r²SCAN at 500 eV (PAW, Γ point, dipole correction) then relaxed it for up to 12 steps, towards 0.12 eV/Å. Atoms tagged 0 stayed where the potentials put them, and those tagged 2 moved as one body. The undoped stacks' and crystalline oxides' values were calculated beforehand in the DFT code, with the same PAW files. A threshold shift is the vacuum step of a blank, which is the same stack with a layer of HfO₂, less this stack's.", "check_against_measurements": "This method missed its check: for six elements, differences between mean shifts were 0.32 V off, where 0.25 was allowed and predicting no change gives 0.44. That supports a large change's direction, and not its size. The other quantities are unchecked. No measured shift was compared for Be. No measured shift was compared for Th.", "limits": "There is no silicon channel, gate metal or fixed charge, and the layer was put at the interface by hand. The potentials have no explicit long-range electrostatics. PET-MAD's energies favour large dipoles more than r²SCAN's do, so it probably exaggerates differences between layers. The slab's free faces can set its gap. The melt's height is fixed by an assumed volume for each oxide, which the added thickness mostly repeats.", "note": "This is one small glass. Its step scatters from glass to glass by 0.6 to 1.2 V, depending on the layer, so only the mean of many is a prediction. A state's shares are as the DFT code divides it among the atoms, and another division would give other shares.", "zero_of_the_shifts": "The blank only adds HfO₂ to HfO₂, which should shift nothing, yet its vacuum step lies 0.26 ± 0.05 V from that of the stack with no layer, for an unknown cause. So the zero of these shifts is unsure by about that much, and those from the blank were mostly more negative than the measured ones. This layer's mean shift is negative from the blank and positive from the stack with no layer, so the calculation doesn't show which way it moves a threshold.", "threshold_shift_of_all_cells_V": {"mean": -0.109, "standard_error": 0.065, "cells": 127, "mean_from_the_stack_with_no_layer": 0.157}, "r2SCAN": {"vacuum_step_hafnia_less_silica_eV": -1.247, "slab_gap_eV": 4.146, "highest_filled_state_shares": {"O": 0.95, "Si": 0.0, "Hf": 0.05, "Be": 0.0, "Th": 0.0}, "lowest_empty_state_shares": {"O": 0.38, "Si": 0.0, "Hf": 0.26, "Be": 0.0, "Th": 0.36}, "threshold_shift_V": -0.681, "largest_force_left_eV_per_angstrom": 0.105, "dopants": {"Be": {"effective_coordination_number": 3.12, "oxygen_bond_angstrom": 1.576, "share_of_its_oxygens_on_Si": 0.44, "share_of_its_oxygens_on_Hf": 0.56}, "Th": {"effective_coordination_number": 5.06, "oxygen_bond_angstrom": 2.341, "share_of_its_oxygens_on_Si": 0.25, "share_of_its_oxygens_on_Hf": 0.75}}, "Si_O_Si_bridges": 44, "oxygens_on_one_Si": 8, "O_O_bonds": 0}, "structure_from_the_learned_potentials": {"cell_angstrom": [10.5, 10.5, 28.0], "elements": "O O O O Si O O Si Si Si O O Si O O O O Si Si O O O O O Si Si O Si O O O O O Si Si Si O Si Si Si Si O O O O O O Si O O O O O O O O O O Si Si Si O O Si O O Si O O O Si O O O O O Hf O O Hf O O O O Hf O O O O O O O Hf O Hf O Hf O O Hf O O Hf Hf Hf Hf O Hf Hf O O Hf O O Hf O O O O O O Hf Hf O Hf O O O O O Hf Hf Hf O O Hf O Hf O O Hf O O O O O O Be Be O O O Be O Be O O Th O Th Be Be", "tags": "101101000001100010010001011001010111111110001101100101011110111010010001211112222122122111112211122211121112211212122121211121121212222212211222111111111111111111", "positions_angstrom": [[2.292, 7.446, 9.983], [8.428, 9.501, 7.313], [1.267, 2.618, 9.476], [8.212, 4.971, 14.67], [6.46, 1.243, 5.837], [8.326, 8.67, 12.195], [7.334, 5.438, 5.554], [0.918, 10.482, 6.351], [5.293, 10.36, 8.082], [8.407, 6.592, 6.012], [3.147, 2.494, 5.92], [10.21, 5.735, 13.081], [7.205, 8.242, 11.124], [2.041, 4.934, 5.89], [6.105, 4.55, 7.804], [6.341, 0.931, 7.429], [4.858, 10.121, 9.593], [0.314, 2.493, 8.164], [7.405, 8.448, 8.009], [1.347, 10.062, 10.257], [0.814, 1.424, 7.074], [8.409, 8.034, 5.182], [5.873, 8.886, 7.62], [4.923, 5.127, 10.12], [0.693, 5.272, 6.758], [4.746, 9.996, 11.175], [6.346, 3.232, 11.855], [3.574, 0.929, 5.965], [9.287, 2.164, 8.557], [5.199, 2.659, 9.516], [3.861, 0.274, 7.441], [3.285, 9.32, 11.729], [2.281, 0.068, 5.453], [0.331, 9.556, 9.144], [5.456, 5.96, 11.407], [0.824, 5.463, 11.963], [8.968, 10.127, 14.247], [0.885, 6.848, 9.405], [8.948, 1.34, 9.919], [8.074, 8.893, 13.799], [2.906, 7.655, 11.451], [7.872, 6.982, 7.504], [10.147, 10.115, 5.403], [5.003, 0.852, 5.167], [5.948, 9.088, 11.679], [10.316, 8.027, 9.367], [0.218, 3.897, 7.423], [6.008, 2.081, 10.826], [9.872, 1.991, 11.136], [9.927, 5.966, 5.987], [1.153, 6.205, 7.986], [6.902, 6.648, 11.209], [7.592, 0.254, 5.177], [2.859, 5.828, 16.838], [3.555, 4.084, 7.931], [7.383, 1.338, 10.322], [4.383, 7.139, 11.503], [5.405, 5.327, 12.905], [0.923, 2.5, 11.054], [6.264, 4.364, 6.172], [9.377, 6.024, 14.418], [9.478, 10.387, 9.513], [0.319, 5.774, 10.474], [4.898, 4.13, 8.844], [1.212, 3.89, 11.894], [6.743, 2.852, 5.722], [3.355, 4.049, 6.305], [1.971, 1.532, 11.846], [0.94, 9.397, 7.555], [4.732, 4.597, 5.617], [8.635, 9.6, 5.704], [7.512, 8.575, 9.603], [4.593, 9.507, 21.018], [6.083, 9.695, 16.93], [2.813, 8.016, 14.718], [6.107, 0.675, 19.002], [9.679, 7.241, 17.548], [7.362, 0.761, 22.777], [2.064, 9.506, 20.811], [0.822, 2.508, 22.4], [7.361, 7.764, 22.789], [6.559, 8.876, 14.408], [7.361, 4.256, 22.784], [4.918, 4.262, 22.826], [4.315, 2.398, 15.108], [4.918, 7.756, 22.828], [4.597, 2.51, 21.012], [6.058, 7.964, 19.015], [8.603, 0.727, 19.174], [0.474, 2.634, 16.64], [1.863, 4.326, 14.721], [0.993, 8.025, 17.924], [6.067, 2.508, 22.406], [9.84, 9.507, 21.02], [2.484, 9.97, 14.946], [3.076, 2.915, 16.597], [7.278, 2.401, 18.598], [4.92, 0.76, 22.828], [7.313, 6.016, 20.828], [6.065, 9.507, 22.409], [10.485, 6.426, 15.592], [3.073, 4.439, 19.049], [9.744, 0.562, 17.006], [0.816, 6.008, 22.402], [4.678, 0.518, 17.607], [2.003, 9.66, 18.702], [0.631, 0.654, 18.467], [3.478, 7.758, 21.297], [6.061, 6.009, 22.409], [8.605, 7.591, 19.205], [0.31, 5.535, 18.301], [8.726, 7.76, 21.311], [2.434, 1.65, 14.503], [7.311, 9.509, 20.824], [2.147, 6.308, 18.667], [4.596, 6.01, 21.009], [10.174, 4.262, 22.831], [8.285, 1.882, 16.948], [2.115, 7.761, 22.775], [4.663, 0.352, 15.178], [9.842, 6.012, 21.016], [1.975, 6.201, 15.148], [7.292, 9.488, 18.671], [3.391, 0.616, 19.171], [3.482, 4.259, 21.294], [5.026, 1.01, 11.644], [8.828, 3.81, 19.125], [2.068, 2.51, 20.811], [3.184, 7.912, 19.221], [2.115, 4.255, 22.768], [4.478, 4.278, 17.488], [3.483, 0.758, 21.295], [8.729, 4.26, 21.309], [10.175, 0.76, 22.829], [9.844, 2.512, 21.017], [0.82, 9.506, 22.401], [2.98, 9.932, 16.942], [8.732, 0.759, 21.306], [2.115, 0.756, 22.765], [5.428, 2.32, 17.108], [6.815, 6.222, 18.729], [2.065, 6.014, 20.816], [10.172, 7.756, 22.833], [7.317, 2.514, 20.822], [1.998, 6.592, 12.4], [0.595, 10.3, 15.603], [1.18, 9.94, 13.198], [5.259, 3.791, 12.723], [2.697, 2.221, 13.06], [8.528, 7.421, 14.392], [5.185, 4.245, 15.418], [8.906, 9.217, 17.249], [1.69, 10.379, 11.735], [6.088, 4.212, 18.764], [5.859, 9.801, 15.415], [5.388, 6.099, 17.193], [7.921, 6.34, 17.002], [6.38, 6.127, 15.18], [4.045, 2.984, 13.192], [0.505, 3.179, 18.7], [10.489, 10.173, 14.147], [1.709, 3.014, 15.664]]}, "structure_after_r2SCAN": {"cell_angstrom": [10.5, 10.5, 28.0], "elements": "O O O O Si O O Si Si Si O O Si O O O O Si Si O O O O O Si Si O Si O O O O O Si Si Si O Si Si Si Si O O O O O O Si O O O O O O O O O O Si Si Si O O Si O O Si O O O Si O O O O O Hf O O Hf O O O O Hf O O O O O O O Hf O Hf O Hf O O Hf O O Hf Hf Hf Hf O Hf Hf O O Hf O O Hf O O O O O O Hf Hf O Hf O O O O O Hf Hf Hf O O Hf O Hf O O Hf O O O O O O Be Be O O O Be O Be O O Th O Th Be Be", "tags": "101101000001100010010001011001010111111110001101100101011110111010010001211112222122122111112211122211121112211212122121211121121212222212211222111111111111111111", "positions_angstrom": [[2.34, 7.41, 9.979], [8.428, 9.501, 7.313], [1.31, 2.54, 9.446], [8.392, 4.723, 14.656], [6.46, 1.243, 5.837], [8.433, 8.495, 12.161], [7.334, 5.438, 5.554], [0.918, 10.482, 6.351], [5.293, 10.36, 8.082], [8.407, 6.592, 6.012], [3.147, 2.494, 5.92], [10.344, 5.507, 13.046], [7.259, 8.159, 11.113], [2.041, 4.934, 5.89], [6.105, 4.55, 7.804], [6.341, 0.931, 7.429], [4.892, 10.099, 9.592], [0.314, 2.493, 8.164], [7.405, 8.448, 8.009], [1.397, 10.032, 10.257], [0.814, 1.424, 7.074], [8.409, 8.034, 5.182], [5.873, 8.886, 7.62], [4.891, 5.106, 10.132], [0.693, 5.272, 6.758], [4.828, 9.955, 11.17], [6.386, 3.216, 11.845], [3.574, 0.929, 5.965], [9.287, 2.164, 8.557], [5.218, 2.653, 9.513], [3.861, 0.274, 7.441], [3.372, 9.277, 11.713], [2.281, 0.068, 5.453], [0.365, 9.547, 9.152], [5.475, 5.897, 11.426], [0.932, 5.379, 11.888], [9.15, 9.86, 14.264], [0.916, 6.836, 9.412], [8.987, 1.336, 9.924], [8.249, 8.649, 13.775], [2.968, 7.614, 11.443], [7.872, 6.982, 7.504], [10.147, 10.115, 5.403], [5.003, 0.852, 5.167], [6.042, 9.062, 11.677], [10.356, 8.021, 9.388], [0.218, 3.897, 7.423], [6.047, 2.067, 10.811], [9.934, 1.976, 11.13], [9.927, 5.966, 5.987], [1.153, 6.205, 7.986], [6.923, 6.568, 11.189], [7.592, 0.254, 5.177], [3.094, 5.543, 16.773], [3.555, 4.084, 7.931], [7.422, 1.323, 10.317], [4.447, 7.112, 11.533], [5.413, 5.256, 12.924], [1.005, 2.428, 11.034], [6.264, 4.364, 6.172], [9.55, 5.779, 14.395], [9.518, 10.384, 9.514], [0.335, 5.742, 10.448], [4.898, 4.13, 8.844], [1.399, 3.84, 11.77], [6.743, 2.852, 5.722], [3.355, 4.049, 6.305], [2.007, 1.45, 11.879], [0.94, 9.397, 7.555], [4.732, 4.597, 5.617], [8.635, 9.6, 5.704], [7.546, 8.534, 9.599], [4.913, 9.174, 20.977], [6.325, 9.356, 16.874], [2.98, 7.745, 14.665], [6.396, 0.355, 18.946], [9.947, 6.917, 17.525], [7.682, 0.428, 22.737], [2.384, 9.172, 20.771], [1.142, 2.174, 22.359], [7.682, 7.43, 22.748], [6.729, 8.604, 14.359], [7.682, 3.923, 22.743], [5.238, 3.928, 22.785], [4.504, 2.126, 15.084], [5.238, 7.422, 22.788], [4.917, 2.176, 20.972], [6.35, 7.638, 19.001], [8.908, 0.398, 19.112], [0.669, 2.278, 16.59], [1.971, 4.042, 14.677], [1.258, 7.714, 17.92], [6.387, 2.175, 22.366], [10.16, 9.174, 20.98], [2.678, 9.697, 14.914], [3.259, 2.69, 16.551], [7.555, 2.088, 18.562], [5.24, 0.427, 22.788], [7.633, 5.683, 20.788], [6.385, 9.174, 22.369], [10.677, 6.168, 15.553], [3.359, 4.134, 19.007], [9.97, 0.261, 17.011], [1.137, 5.675, 22.362], [4.943, 0.188, 17.569], [2.271, 9.353, 18.671], [0.921, 0.354, 18.432], [3.799, 7.424, 21.257], [6.381, 5.675, 22.369], [8.894, 7.249, 19.182], [0.588, 5.221, 18.253], [9.046, 7.426, 21.27], [2.612, 1.388, 14.495], [7.632, 9.176, 20.784], [2.418, 6.016, 18.627], [4.916, 5.676, 20.969], [10.494, 3.928, 22.79], [8.47, 1.539, 16.89], [2.435, 7.428, 22.735], [4.872, 0.069, 15.131], [10.162, 5.678, 20.976], [2.166, 5.903, 15.11], [7.557, 9.161, 18.626], [3.69, 0.273, 19.142], [3.802, 3.926, 21.254], [5.097, 0.971, 11.632], [9.143, 3.466, 19.081], [2.388, 2.177, 20.771], [3.473, 7.596, 19.174], [2.435, 3.921, 22.728], [4.732, 3.968, 17.457], [3.804, 0.425, 21.254], [9.05, 3.927, 21.269], [10.495, 0.426, 22.788], [10.164, 2.178, 20.976], [1.14, 9.172, 22.361], [3.222, 9.637, 16.9], [9.052, 0.426, 21.266], [2.435, 0.422, 22.725], [5.606, 2.01, 17.066], [7.095, 5.894, 18.712], [2.386, 5.681, 20.775], [10.493, 7.423, 22.792], [7.637, 2.18, 20.782], [2.072, 6.509, 12.35], [0.805, 9.961, 15.605], [1.318, 9.732, 13.169], [5.303, 3.716, 12.756], [2.789, 2.093, 13.09], [8.711, 7.174, 14.34], [5.413, 3.962, 15.38], [9.168, 8.888, 17.227], [1.751, 10.302, 11.738], [6.375, 3.872, 18.714], [6.05, 9.519, 15.372], [5.622, 5.793, 17.212], [8.163, 6.049, 16.982], [6.58, 5.877, 15.191], [4.14, 2.85, 13.221], [0.833, 2.85, 18.649], [10.67, 9.899, 14.162], [1.887, 2.711, 15.61]]}, "run_times": ["melt and quench of 2 cells with the learned potential PET-MAD, 64 runs (162 atoms): 2,350 to 7,315 s each on 4 vCPUs (AMD EPYC, Intel Xeon).", "r²SCAN relaxation, 128 runs (162 atoms): 141 to 1,270 s each on 16 vCPUs (AMD EPYC, Intel Xeon).", "HSE06 single point, 4 runs (162 atoms): 645 to 1,052 s each on 16 vCPUs (AMD EPYC, Intel Xeon)."]}